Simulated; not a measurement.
{"material": "amorphous MgAl₂O₄", "defect": "interstitial N", "method": "These results are calculated by density functional theory, in the hybrid HSE06 unless a key names another functional. The film is modelled by 6 periodic cells, with no surface, which were chosen from 8 for a low energy and a wide gap. First the learned potential PET-MAD-S 1.6 quenched them from the melt at about 60 K/ps, with springs to keep hot anions from pairing. r²SCAN then aged each by keeping whichever of over 100 local disturbances lowered it, and r²SCAN+rVV10 relaxed it to zero stress. Plain r²SCAN then relaxed its atoms once more. Each site is a random hollow of a cell. The film only relaxes about the defect, and isn't melted or annealed with it, so an impurity that was there during growth may be bonded otherwise. The search can move the defect by a bond or more, and to another place at each charge. Our plane-wave PAW DFT code relaxed each charge at fixed volume and spin, first in r²SCAN (500 eV) from distorted starts and from the neighbouring charges' structures, and then in HSE06 (450 eV) from the best of those, at the k-point (¼, ¼, ¼), with Γ too for the band edges. Spin–orbit coupling and zero-point motion are left out. Charged cells have Kumagai and Oba's correction, and vertical levels that of Gake et al., both in our own code, with the film's dielectric constants from perturbation theory in r²SCAN, at Γ in one to three of its cells.", "known_error": "In our tests, mostly on vacancies, H and main-group guests in oxides and nitrides, a site's thermodynamic level in HSE06 moved by 0.05 eV in VASP at the same structures (root mean square), by 0.2 in a cell four times as large, and by 0.2 with 60% more starts, which moved a mean of six sites by 0.1. Most hardly moved, and a few by 1 eV or more. Those starts moved HSE06's vertical levels by 0.4 eV, and formation energies in both HSE06 and r²SCAN by 0.2, apart from two sites in Si₃N₄. Where we compared them, HSE06's gaps of such cells lay from about 1.5 eV under measured ones (SiO₂ and AlN) to about 1 over (Nb₂O₅), so whether a level near an edge is in a real film's gap isn't settled.", "check_against_measurements": "In HSE06, eleven vertical levels in amorphous oxides were 0.9 eV from measured absorption, photoemission and detrapping energies (root mean square), which misses our bar of 0.6, though an absorption also has the attraction that these leave out. The error in a change was 1.2 eV, against 2.1 for predicting none. HSE06's thermodynamic levels in two silicate glasses failed against redox potentials in melts: under 80% of pairs were in order, and changes were worse than predicting none. A melt compensates each charge and these cells don't, and the errors follow the defect's charge, by about 1 eV for each unit.", "definitions": "A level is the Fermi level at which two relaxed charges are equal in energy, whatever barrier lies between them. A vertical level keeps the atoms of its first charge, and has no attraction between electron and hole. Each method's edges are its own highest filled and lowest empty levels of the same cell with nothing added. They can be tail states, and they and the film's own traps can lie on the miscoordinated atoms that a fast quench leaves. U is the level at which a charge gains an electron less that at which it loses one. It is given only at sites where every carrier is on or beside the defect, so its mean needn't be the difference of the mean levels. A carrier counts as spread if under about half of it lies in a sphere of 15 atoms' volume. So small a cell can't hold a shallow, hydrogen-like state. A state with no unpaired electron is spin-restricted. Each method has its own state of each charge, which is the lowest that it found, except that one with a spread carrier has to be 0.7 eV lower to count, and one with a carrier trapped elsewhere 0.5 eV. Charges that weren't tried can be lower, as the film itself can trap further carriers. A bond is any contact within 0.45 Å of the covalent radii's sum that no third atom bridges at over 80°. Formation energies have the Fermi level at the method's own valence edge, and exchange atoms with N₂ molecules. They leave out what the glass itself gained, where undoing the defect shows a gain. An atom's spin or share is that in its Voronoi cell.", "charges_tried": ["+1", "0", "−1", "−2", "−3"], "site": "1 of 6", "place_angstrom": [10.17, 8.24, 8.3], "the_host_cells_atoms_by_number_of_bonds_in_r2scan": {"Al": {"4": 15, "5": 14, "6": 1}, "Mg": {"4": 8, "5": 6, "6": 1}, "O": {"2": 1, "3": 34, "4": 25}}, "structure_before_relaxing_made_from_the_r2scan_host": {"lattice_angstrom": [[10.447, 0.019, -0.04], [0.021, 10.266, 0.181], [-0.04, 0.179, 10.483]], "positions_angstrom": {"Al1": [1.26, 9.81, 3.85], "Al2": [0.5, 5.47, 6.06], "Al3": [0.88, 9.59, 0.73], "Al4": [9.5, 1.02, 5.87], "Al5": [7.28, 7.59, 9.92], "Al6": [8.82, 6.41, 8.09], "Al7": [5.81, 3.59, 3.94], "Al8": [3.01, 1.25, 1.59], "Al9": [2.69, 9.31, 6.82], "Al10": [2.61, 4.46, 4.42], "Al11": [8.78, 2.96, 1.05], "Al12": [8.59, 1.31, 3.38], "Al13": [6.08, 1.05, 8.55], "Al14": [-0.02, 8.35, 6.32], "Al15": [10.11, 1.51, 8.99], "Al16": [6.67, 5.59, 6.21], "Al17": [2.53, 4.34, 1.5], "Al18": [4.44, 6.99, 9.82], "Al19": [10.18, 4.74, 2.85], "Al20": [4.85, 5.85, 2.76], "Al21": [2.59, 7.57, 1.63], "Al22": [6.97, 7.8, 2.28], "Al23": [10.04, 7.88, 3.13], "Al24": [8.16, 9.79, 7.99], "Al25": [4.93, 3.29, 6.98], "Al26": [8.31, 9.95, 0.69], "Al27": [6.52, 5.01, 0.51], "Al28": [3.02, 1.26, 8.93], "Al29": [1.56, 2.87, 6.96], "Al30": [5.95, 0.3, 2.87], "Mg31": [8.68, 3.75, 5.47], "Mg32": [3.55, 6.3, 6.71], "Mg33": [9.9, 6.55, 0.6], "Mg34": [7.75, 8.5, 5.01], "Mg35": [5.0, 9.57, 0.45], "Mg36": [0.29, 4.43, 9.39], "Mg37": [1.4, 7.34, 9.02], "Mg38": [5.56, 8.5, 7.25], "Mg39": [3.33, 4.59, 9.17], "Mg40": [4.09, 8.54, 4.29], "Mg41": [5.49, 2.54, 1.22], "Mg42": [0.75, 2.35, 4.04], "Mg43": [7.63, 3.83, 8.84], "Mg44": [6.4, 1.0, 5.35], "Mg45": [3.48, 1.31, 4.71], "O46": [8.1, 4.94, 7.19], "O47": [8.33, 7.61, 3.38], "O48": [6.29, 2.11, 3.04], "O49": [1.29, 7.9, 0.38], "O50": [3.16, 6.56, 8.63], "O51": [5.9, 4.55, 2.19], "O52": [6.51, 10.25, 7.29], "O53": [3.9, 7.97, 0.52], "O54": [0.26, 6.43, 2.46], "O55": [2.41, 2.96, 5.32], "O56": [3.41, 2.98, 7.92], "O57": [8.26, 8.09, 8.47], "O58": [1.31, 1.8, 8.44], "O59": [5.7, 8.05, 9.17], "O60": [10.15, 0.65, 4.17], "O61": [3.54, 2.92, 1.36], "O62": [8.13, 1.91, 5.16], "O63": [8.53, 8.11, 0.65], "O64": [0.98, 4.48, 7.48], "O65": [10.07, 4.85, 4.65], "O66": [2.24, 0.46, 0.18], "O67": [4.96, 10.26, 4.51], "O68": [8.47, 1.17, 1.51], "O69": [6.98, 4.56, 4.82], "O70": [6.47, 6.74, 0.97], "O71": [3.47, 0.06, 7.75], "O72": [7.61, 5.84, 9.54], "O73": [6.65, 9.45, 1.67], "O74": [9.95, 10.44, 10.28], "O75": [6.72, 7.32, 6.18], "O76": [9.02, 9.45, 6.33], "O77": [9.4, 4.67, 1.2], "O78": [1.54, 4.07, 2.99], "O79": [4.29, 4.69, 4.03], "O80": [7.11, 3.31, 0.3], "O81": [9.12, 1.01, 7.67], "O82": [9.45, 2.94, 2.91], "O83": [1.84, 4.65, 10.42], "O84": [4.72, 1.17, 9.65], "O85": [0.08, 2.43, 6.05], "O86": [3.9, 8.13, 6.25], "O87": [7.34, 0.18, 9.45], "O88": [1.24, 8.59, 7.5], "O89": [9.44, 2.98, 9.72], "O90": [2.2, 10.16, 5.4], "O91": [4.61, 0.6, 1.73], "O92": [6.28, 2.67, 7.94], "O93": [7.46, 10.18, 4.02], "O94": [10.21, 6.29, 9.2], "O95": [5.47, 7.4, 3.31], "O96": [2.14, 5.79, 5.45], "O97": [2.59, 8.63, 3.02], "O98": [5.09, 2.52, 5.4], "O99": [3.23, 5.92, 1.98], "O100": [0.41, 8.31, 4.65], "O101": [2.06, 1.15, 3.04], "O102": [4.9, 5.28, 10.12], "O103": [0.18, 9.35, 2.34], "O104": [5.09, 5.05, 6.88], "O105": [9.89, 6.76, 6.63], "N106": [10.17, 8.24, 8.3]}}, "gap_in_hse06_ev": 5.34, "gap_in_r2scan_ev": 4.27, "levels": [{"charges": "+1/0", "above_valence_edge_in_hse06_ev": 2.13, "below_conduction_edge_in_hse06_ev": 3.21, "above_valence_edge_in_r2scan_ev": 1.22}, {"charges": "0/−1", "above_valence_edge_in_hse06_ev": 2.14, "below_conduction_edge_in_hse06_ev": 3.2, "above_valence_edge_in_r2scan_ev": 1.26}, {"charges": "−1/−2", "above_valence_edge_in_hse06_ev": 3.8, "below_conduction_edge_in_hse06_ev": 1.54, "above_valence_edge_in_r2scan_ev": 2.65}, {"charges": "−2/−3", "above_valence_edge_in_hse06_ev": 3.58, "below_conduction_edge_in_hse06_ev": 1.76, "above_valence_edge_in_r2scan_ev": 2.82}, {"charges": "−1/−3", "above_valence_edge_in_hse06_ev": 3.69, "below_conduction_edge_in_hse06_ev": 1.65, "above_valence_edge_in_r2scan_ev": 2.74}], "vertical_levels": [{"from_charge": "0", "to_charge": "−1", "above_valence_edge_in_hse06_ev": 4.11, "below_conduction_edge_in_hse06_ev": 1.23}, {"from_charge": "−1", "to_charge": "0", "above_valence_edge_in_hse06_ev": 0.45, "below_conduction_edge_in_hse06_ev": 4.89}, {"from_charge": "−2", "to_charge": "−1", "above_valence_edge_in_hse06_ev": 0.84, "below_conduction_edge_in_hse06_ev": 4.5}, {"from_charge": "−2", "to_charge": "−3", "above_valence_edge_in_hse06_ev": 5.36, "below_conduction_edge_in_hse06_ev": -0.02, "notes_on_hse06": ["Here it lies within the conduction band."]}, {"from_charge": "−3", "to_charge": "−2", "above_valence_edge_in_hse06_ev": 2.1, "below_conduction_edge_in_hse06_ev": 3.24}], "u_by_charge_in_hse06_ev": {"0": 0.0, "−1": 1.67, "−2": -0.23}, "states_in_hse06": [{"charge": "+1", "unpaired_electrons": 0, "carriers": "on or beside the defect", "lowest_of_the_charges_tried_at_fermi_levels": "below 2.13 eV", "formation_energy_in_hse06_ev": 2.57, "formation_energy_in_r2scan_ev": 3.41, "correction_included_in_hse06_ev": 0.3, "bonds_of_the_added_N": "O at 1.48, O at 1.49, Al at 2.02 Å", "new_bonds_between_anions": ["O63–N106 at 1.47 Å", "O74–N106 at 1.49 Å"], "other_minima": [{"uncorrected_energy_over_this_in_hse06_ev": 0.71, "unpaired_electrons": 2}], "unpaired_electrons_tried_in_either_method": [0, 2], "starts": {"HSE06": 2, "r²SCAN": 28}, "largest_force_ev_per_angstrom": 0.039, "relaxed_positions_of_atoms_that_moved_over_0.15_angstrom": {"Al3": [1.01, 9.54, 0.79], "Al5": [7.24, 7.54, 9.77], "Al7": [5.79, 3.53, 4.1], "Al22": [6.81, 7.76, 2.42], "Al24": [8.29, 9.75, 8.08], "Al26": [8.11, 10.05, 0.77], "Al28": [3.03, 1.36, 8.77], "Mg33": [10.01, 6.44, 0.58], "Mg34": [7.91, 8.55, 4.99], "Mg38": [5.82, 8.38, 7.21], "Mg40": [3.95, 8.66, 4.3], "Mg41": [5.49, 2.74, 1.35], "Mg45": [3.56, 1.25, 5.16], "O56": [3.44, 3.11, 8.03], "O57": [7.97, 7.96, 8.19], "O63": [8.81, 8.38, 0.08], "O70": [6.89, 6.82, 0.96], "O71": [3.27, 0.58, 7.2], "O75": [6.77, 7.29, 5.92], "O84": [4.63, 0.88, 9.39], "O86": [4.02, 8.18, 6.35], "O90": [2.32, 9.95, 5.17], "O95": [5.31, 7.37, 3.27], "O98": [5.16, 2.52, 5.54], "O101": [1.92, 1.11, 2.84], "N106": [9.6, 9.17, 9.52]}}, {"charge": "0", "unpaired_electrons": 1, "carriers": "on or beside the defect", "lowest_of_the_charges_tried_at_fermi_levels": "above 2.13 eV and below 2.14 eV", "formation_energy_in_hse06_ev": 4.7, "formation_energy_in_r2scan_ev": 4.63, "bonds_of_the_added_N": "O at 1.33, Al at 1.84, Al at 1.89 Å", "new_bonds_between_anions": ["O88–N106 at 1.33 Å"], "atoms_with_most_spin": [{"atom": "N106", "spin": 0.59}, {"atom": "O88", "spin": 0.32, "from_the_added_atom_angstrom": 1.3, "bonds": "N at 1.33, Al at 2.10, Mg at 2.31 Å"}], "other_minima": [{"uncorrected_energy_over_this_in_hse06_ev": 1.34, "unpaired_electrons": 3}], "unpaired_electrons_tried_in_either_method": [1, 3], "starts": {"HSE06": 2, "r²SCAN": 30}, "largest_force_ev_per_angstrom": 0.031, "relaxed_positions_of_atoms_that_moved_over_0.15_angstrom": {"Al1": [1.26, 9.81, 3.69], "Al9": [2.89, 9.41, 6.52], "Al13": [5.97, 0.95, 8.51], "Al28": [2.75, 0.7, 8.84], "Al29": [1.71, 2.87, 7.0], "Mg37": [1.47, 7.06, 9.27], "Mg38": [5.73, 8.38, 7.19], "Mg40": [4.05, 8.68, 4.18], "Mg41": [5.42, 2.72, 1.34], "Mg45": [3.63, 1.35, 5.06], "O49": [1.2, 7.76, 0.49], "O56": [3.37, 3.34, 7.74], "O61": [3.42, 2.95, 1.13], "O66": [2.21, 0.25, 0.16], "O71": [3.32, 0.61, 7.12], "O75": [6.91, 7.32, 6.12], "O83": [1.79, 4.93, 10.41], "O84": [4.48, 0.65, 9.36], "O85": [0.27, 2.28, 6.09], "O88": [1.53, 9.3, 8.68], "O90": [2.42, 10.03, 5.02], "O91": [4.62, 0.74, 1.63], "O92": [6.17, 2.64, 8.09], "O98": [5.22, 2.6, 5.47], "O101": [1.86, 1.14, 2.77], "O104": [5.26, 5.13, 6.87], "N106": [11.81, 8.92, 7.38]}}, {"charge": "−1", "unpaired_electrons": 0, "carriers": "on or beside the defect", "lowest_of_the_charges_tried_at_fermi_levels": "above 2.14 eV and below 3.69 eV", "formation_energy_in_hse06_ev": 6.84, "formation_energy_in_r2scan_ev": 5.89, "correction_included_in_hse06_ev": 0.13, "bonds_of_the_added_N": "O at 1.48, Al at 1.81, Al at 1.82, Mg at 2.10 Å", "new_bonds_between_anions": ["O88–N106 at 1.48 Å"], "unpaired_electrons_tried_in_either_method": [0, 2], "starts": {"HSE06": 1, "r²SCAN": 34}, "largest_force_ev_per_angstrom": 0.052, "relaxed_positions_of_atoms_that_moved_over_0.15_angstrom": {"Al1": [1.27, 9.78, 3.69], "Al3": [0.81, 9.47, 0.67], "Al9": [2.8, 9.36, 6.59], "Al13": [5.94, 0.95, 8.5], "Al28": [2.68, 0.67, 8.8], "Mg38": [5.73, 8.38, 7.19], "Mg40": [4.02, 8.67, 4.22], "Mg41": [5.44, 2.71, 1.35], "Mg45": [3.6, 1.29, 5.08], "O49": [1.21, 7.74, 0.46], "O56": [3.34, 3.4, 7.71], "O58": [1.34, 1.93, 8.56], "O66": [2.2, 0.29, 0.18], "O71": [3.26, 0.64, 7.07], "O75": [6.91, 7.32, 6.11], "O77": [9.26, 4.68, 1.27], "O84": [4.44, 0.63, 9.31], "O85": [0.23, 2.31, 6.07], "O88": [1.59, 9.43, 8.77], "O90": [2.43, 9.95, 5.03], "O91": [4.66, 0.71, 1.6], "O92": [6.14, 2.65, 8.09], "O101": [1.91, 1.12, 2.82], "O104": [5.24, 5.15, 6.85], "N106": [11.8, 8.77, 7.45]}}, {"charge": "−2", "unpaired_electrons": 1, "carriers": "on or beside the defect", "formation_energy_in_hse06_ev": 10.64, "formation_energy_in_r2scan_ev": 8.55, "correction_included_in_hse06_ev": 0.7, "bonds_of_the_added_N": "Al at 1.84, Al at 2.03, Mg at 2.11, Al at 2.16, Mg at 2.25 Å", "atoms_with_most_spin": [{"atom": "N106", "spin": 0.77}], "other_minima": [{"uncorrected_energy_over_this_in_hse06_ev": 0.11, "unpaired_electrons": 1}], "unpaired_electrons_tried_in_either_method": [1], "starts": {"HSE06": 2, "r²SCAN": 24}, "largest_force_ev_per_angstrom": 0.033, "relaxed_positions_of_atoms_that_moved_over_0.15_angstrom": {"Al1": [1.07, 9.71, 3.78], "Al2": [0.63, 5.82, 6.03], "Al9": [2.59, 9.28, 6.97], "Al14": [0.18, 8.45, 6.08], "Al18": [4.6, 6.92, 10.0], "Al19": [10.0, 4.78, 2.91], "Al20": [4.77, 5.71, 2.76], "Al22": [6.71, 7.77, 2.38], "Al23": [9.79, 7.86, 2.77], "Al27": [6.85, 5.03, 0.69], "Al28": [2.75, 0.76, 8.73], "Mg31": [8.83, 3.8, 5.61], "Mg32": [3.41, 6.31, 6.84], "Mg33": [9.78, 6.41, 0.45], "Mg34": [8.12, 8.42, 5.01], "Mg36": [0.38, 4.46, 9.15], "Mg37": [1.6, 7.46, 9.04], "Mg38": [5.7, 8.41, 7.26], "Mg39": [3.44, 4.57, 9.32], "Mg41": [5.45, 2.74, 1.34], "Mg43": [7.48, 3.93, 8.85], "Mg45": [3.52, 1.26, 5.06], "O47": [8.14, 7.53, 3.27], "O50": [3.33, 6.49, 8.83], "O53": [3.98, 7.91, 0.68], "O54": [0.1, 6.36, 2.3], "O56": [3.33, 3.44, 7.72], "O64": [0.86, 4.54, 7.28], "O71": [3.28, 0.68, 6.94], "O72": [7.73, 5.92, 9.59], "O75": [6.82, 7.38, 6.08], "O76": [9.21, 9.56, 6.42], "O77": [8.81, 4.79, 1.36], "O79": [4.3, 4.49, 3.95], "O81": [9.05, 1.2, 7.69], "O84": [4.48, 0.73, 9.29], "O86": [3.93, 8.22, 6.38], "O88": [2.06, 9.41, 8.68], "O89": [9.52, 3.09, 9.82], "O90": [1.52, 9.7, 5.61], "O91": [4.68, 0.72, 1.6], "O92": [6.13, 2.71, 8.05], "O95": [5.27, 7.28, 3.33], "O96": [2.29, 5.74, 5.27], "O97": [2.47, 8.53, 3.13], "O100": [-0.08, 8.27, 4.38], "O101": [2.11, 0.98, 3.17], "O102": [5.08, 5.2, 10.27], "O103": [0.1, 9.37, 2.19], "O104": [5.18, 5.18, 6.8], "O105": [9.64, 6.94, 6.46], "N106": [11.9, 7.46, 6.9]}}, {"charge": "−3", "unpaired_electrons": 0, "lowest_of_the_charges_tried_at_fermi_levels": "above 3.69 eV", "formation_energy_in_hse06_ev": 14.22, "formation_energy_in_r2scan_ev": 11.37, "correction_included_in_hse06_ev": 1.64, "bonds_of_the_added_N": "Al at 1.78, Al at 1.95, Al at 2.00, Mg at 2.02, Mg at 2.14 Å", "other_minima": [{"uncorrected_energy_over_this_in_hse06_ev": 0.19, "unpaired_electrons": 0}], "unpaired_electrons_tried_in_either_method": [0], "starts": {"HSE06": 2, "r²SCAN": 15}, "largest_force_ev_per_angstrom": 0.029, "relaxed_positions_of_atoms_that_moved_over_0.15_angstrom": {"Al1": [1.08, 9.73, 3.78], "Al2": [0.69, 5.89, 6.06], "Al3": [0.9, 9.51, 0.55], "Al6": [8.84, 6.52, 7.92], "Al7": [5.89, 3.5, 4.08], "Al9": [2.6, 9.14, 6.93], "Al10": [2.63, 4.31, 4.34], "Al14": [0.22, 8.45, 6.11], "Al20": [4.77, 5.68, 2.77], "Al22": [6.74, 7.74, 2.39], "Al23": [9.83, 7.89, 2.8], "Al28": [2.79, 0.72, 8.67], "Mg31": [8.86, 3.81, 5.52], "Mg32": [3.35, 6.43, 6.78], "Mg33": [9.97, 6.48, 0.47], "Mg34": [8.22, 8.27, 5.07], "Mg36": [0.31, 4.49, 9.19], "Mg37": [1.5, 7.47, 8.91], "Mg38": [5.75, 8.39, 7.27], "Mg41": [5.48, 2.68, 1.36], "Mg45": [3.42, 1.13, 5.08], "O47": [8.19, 7.48, 3.27], "O50": [3.26, 6.52, 8.78], "O53": [3.92, 7.9, 0.7], "O56": [3.32, 3.36, 7.72], "O64": [0.9, 4.57, 7.32], "O65": [10.19, 4.98, 4.66], "O71": [3.37, 0.56, 6.95], "O76": [9.24, 9.55, 6.45], "O79": [4.31, 4.42, 3.93], "O81": [9.03, 1.2, 7.68], "O84": [4.49, 0.71, 9.32], "O86": [4.07, 8.23, 6.33], "O88": [2.07, 9.4, 8.69], "O90": [1.61, 9.8, 5.56], "O91": [4.7, 0.7, 1.6], "O92": [6.14, 2.69, 8.09], "O94": [10.19, 6.35, 9.06], "O95": [5.3, 7.25, 3.34], "O96": [2.32, 5.69, 5.26], "O97": [2.48, 8.52, 3.12], "O100": [-0.07, 8.35, 4.4], "O101": [2.1, 0.99, 3.13], "O103": [0.12, 9.37, 2.16], "O105": [9.56, 6.94, 6.35], "N106": [11.96, 7.53, 6.85]}}]}